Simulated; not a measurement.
{"formula": "SrNi12B6", "space_group": "R-3m", "property": "Bader charges", "method": {"name": "r²SCAN, with Bader's analysis of the density", "program": "our DFT code", "known_error": "In our tests on over 100 crystals, our DFT code's and VASP's mean charges of an element differed by 0.01 e in the median, and by about 0.3 e at most, in perchlorates, where our DFT code's match a calculation with all the electrons."}, "notes": ["A Bader charge is not an oxidation state: in a salt it's usually smaller, and in an alloy it also counts how the atoms share the space.", "Our own script averages the atoms' charges, and gives any maximum of the density on a bond between two like atoms of a non-metal or metalloid to those atoms.", "Electrons between the atoms, as in an electride, count as an atom's unless the density has a maximum there."], "structure": {"cell": {"a": 9.517, "c": 7.368}, "sites": [["Sr", "3a", 0, 0, 0], ["Ni", "18g", 0.368, 0, 0.5], ["Ni", "18h", 0.0911, 0.9089, 0.3705], ["B", "18h", 0.1414, 0.8586, 0.626]], "relaxed_in": "r²SCAN", "starting_structure": "a measured one from the Crystallography Open Database"}, "values": {"mean_charges_e": {"Sr": 1.42, "Ni": 0.02, "B": -0.28}, "mean_basin_volumes_Å3": {"Sr": 16.4, "Ni": 10.7, "B": 8.0}}, "ground_state": {"method": "r²SCAN", "program": "our DFT code", "energy_above_hull_meV_per_atom": 0, "magnetic_order": "none"}, "run_times": {"this_property": ["Our DFT code, r²SCAN single point with Bader charges (19 atoms, 8×8×8 k-mesh): 33 s on 16 vCPUs (AMD EPYC)."]}}